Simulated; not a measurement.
{"formula": "C13H6F5N", "space_group": "P-1", "property": "refractive index and optical absorption", "method": {"name": "r²SCAN+rVV10 by independent particles, moved to HSE06's gap, without excitons, local fields, phonons or spin–orbit coupling", "program": "dft", "known_error": "In our tests on three crystals of molecules or rare-gas atoms the refractive index was 6 to 9% too high, partly because their relaxed cells are denser than the measured ones."}, "notes": ["Local fields, which are strong in a molecule or a molecular ion, would lower the index most along its bonds, and can halve the birefringence.", "The onsets rest on HSE06's gap, which is too narrow in such crystals, and leave out excitons, which lower a real edge and so take back much of that error, or reverse it. In our two tests, that gap lay 0.3 and 0.4 eV above the measured edge of absorption.", "Coordinates of k are in the reciprocal axes of the conventional cell.", "The remaining notes are on the crystal's structure and ground state.", "In a crystal of molecules, the gap in r²SCAN+rVV10 was typically 35 to 45% narrower than by G₀W₀ in our tests."], "structure": {"cell": {"a": 5.565, "b": 9.189, "c": 10.671, "alpha": 69.23, "beta": 82.59, "gamma": 82.9}, "sites": [["C", "2i", 0.0008, 0.3059, 0.1119], ["C", "2i", 0.0316, 0.0635, 0.6339], ["C", "2i", 0.0353, 0.8231, 0.1912], ["C", "2i", 0.0493, 0.1941, 0.9258], ["C", "2i", 0.0701, 0.717, 0.0051], ["C", "2i", 0.1058, 0.5733, 0.7149], ["C", "2i", 0.1087, 0.0827, 0.7451], ["C", "2i", 0.1089, 0.3615, 0.3431], ["C", "2i", 0.1544, 0.6004, 0.828], ["C", "2i", 0.2146, 0.2415, 0.1746], ["C", "2i", 0.2536, 0.7513, 0.2462], ["C", "2i", 0.268, 0.2669, 0.2877], ["C", "2i", 0.3148, 0.7775, 0.3578], ["H", "2i", 0.1417, -0.0096, 0.5835], ["H", "2i", 0.2207, 0.129, 0.9558], ["H", "2i", 0.2419, 0.6539, 0.0378], ["H", "2i", 0.2797, 0.0243, 0.7826], ["H", "2i", 0.3763, 0.6762, 0.2037], ["H", "2i", 0.4829, 0.7227, 0.4018], ["N", "2i", 0.1777, 0.8688, 0.4178], ["F", "2i", 0.1625, 0.3887, 0.4497], ["F", "2i", 0.2643, 0.4853, 0.6619], ["F", "2i", 0.363, 0.532, 0.8814], ["F", "2i", 0.3786, 0.1513, 0.1256], ["F", "2i", 0.473, 0.202, 0.3438]], "relaxed_in": "r²SCAN+rVV10", "starting_structure": "a measured one from the Crystallography Open Database"}, "values": {"refractive_index_at_long_wavelengths": 1.86, "electronic_permittivity": 3.57, "refractive_index_at_589_nm": 1.98, "refractive_index_at_589_nm_by_polarisation": {"at 48° from b": 1.48, "at 34° from a": 1.92, "at 19° from c": 2.53}, "birefringence_at_long_wavelengths": 0.793, "birefringence_at_589_nm": 1.048, "abbe_number": 7.8, "onset_of_direct_absorption_at_1_per_μm_eV": 3.14, "onset_above_band_gap_eV": 0.04, "onset_of_direct_absorption_at_10_per_μm_eV": 3.25, "direct_absorption_at_589_nm_per_μm": 0, "efficiency_of_an_ideal_solar_cell_0.5_μm_thick_by_direct_absorption_percent": 3.1}, "ground_state": {"method": "r²SCAN+rVV10", "program": "dft", "energy_above_hull_meV_per_atom": 375, "magnetic_order": "none"}, "notes_on_the_results": {"notes": ["Every transition is moved up by 0.67 eV, which makes the least direct gap 3.14 eV, as in HSE06. The band gap in HSE06 is 3.10 eV, and without phonons nothing is absorbed between the two.", "The transition across r²SCAN+rVV10's least direct gap, at the zone-boundary point k = (0, 0.5, 0), is allowed: its Kane energy 2|p|²/m is 2.42 eV, as a mean over polarisations.", "Some polarisation reaches 1 per μm at 3.14 eV, and at 3.76 eV all of them do, a spread of 0.62 eV. The first polarisation lies at 25° from c and the last at 29° from a, 89° apart.", "Up to 10 eV, the mean ε₂, smoothed by 0.1 eV, has peaks of 6.7 at 3.6 eV, 1.7 at 4.4 eV and 3.1 at 6.0 eV.", "The mean indices, the absorption, its onsets and the efficiency are from n and k averaged over the three principal polarisations, whose permittivities are the eigenvalues of the complex tensor. The electronic permittivity is the mean of those eigenvalues in the static limit, and so needn't be the mean index squared.", "Sunlight (AM1.5G) offers 1.4 mA/cm² above the band gap of 3.10 eV, of which a film 500 nm thick on a mirror, with no reflection at its front, absorbs 1.2. With only the radiative loss of a perfect absorber with that gap, a film's efficiency would be 3.1%.", "The remaining notes are on the crystal's structure and ground state.", "Its volume ends 9% smaller than in the measured structure from which it began. The calculation leaves out thermal and zero-point expansion."]}, "run_times": {"this_property": ["HSE06 single point with band energies (50 atoms, 24 k-points, bands at 4 k-points): 51 s on 32 vCPUs (Intel Xeon).", "r²SCAN+rVV10 single point with independent-particle optics (50 atoms, 36 k-points, 18-point k-mesh for the optics, 220 bands, k·p interpolation between the k-points): 44 s on 16 vCPUs (Intel Xeon).", "r²SCAN+rVV10 single point with independent-particle optics (50 atoms, 36 k-points, 1 k-point for the optics, 65 empty bands): 36 s on 16 vCPUs (Intel Xeon).", "Together these used 49 vCPU-minutes."]}}